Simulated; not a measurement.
{"formula": "Ag2Mn3Br8", "space_group": "R-3m", "property": "a calculation that gave no result", "of": {"calculation": "magnetocrystalline anisotropy", "settings": {"functional": "r2SCAN", "self-consistent": false}}, "method": {"name": "magnetocrystalline anisotropy, for the crystal as relaxed in r²SCAN+U+rVV10 (U = 1.7 eV on Mn)", "program": "dft"}, "notes": ["The remaining notes are on the crystal's structure and ground state.", "In our tests on five chlorides and bromides, the gap in r²SCAN with a U was up to 1.5 eV too narrow.", "r²SCAN+U+rVV10 can choose the wrong magnetic order, or give one to a crystal that really has none."], "structure": {"cell": {"a": 7.713, "c": 20.293}, "sites": [["Ag", "6c", 0, 0, 0.3362], ["Mn", "9d", 0.5, 0, 0.5], ["Br", "6c", 0, 0, 0.0919], ["Br", "18h", 0.1632, 0.8368, 0.2426]], "relaxed_in": "r²SCAN+U+rVV10 (U = 1.7 eV on Mn)", "starting_structure": "a calculated one, made by putting other elements into a structure from the Materials Project or the Crystallography Open Database and relaxing it with the learned potential PET-OMat"}, "ground_state": {"method": "r²SCAN+U+rVV10", "program": "dft", "energy_above_hull_meV_per_atom": 34, "magnetic_order": "antiferromagnetic"}, "notes_on_the_results": {"notes": ["The anisotropy is not settled, since the spins' response to spin–orbit coupling comes out unstable. An unstable response may be the method's fault, or the calculated collinear order may be no minimum."]}, "run_times": {"this_calculation": ["r²SCAN single point with force-theorem magnetic anisotropy, stopped by an error, 3 runs (26 atoms, 16 k-points, spin-polarised): 51 s to 1.7 min each on 16 vCPUs (Intel Xeon), summing to 3.5 min."]}}